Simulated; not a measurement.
{"film": "amorphous In–Ga–Zn oxide (In:Ga:Zn = 3:1:1)", "defect": "one H in an oxygen vacancy", "series": "Single H atoms in oxygen vacancies in amorphous In–Ga–Zn oxide (In:Ga:Zn = 3:1:1), from site to site", "method": "Plane-wave PAW DFT in our DFT code, at the one k-point (¼, ¼, ¼) and at the film's own fixed lattice. r²SCAN found the structures, with the middle of a smooth cutoff at 330 eV in the searches and then at 540 eV. HSE06, DD-PBE0 and HISS are single points at those structures, at 510 eV. DD-PBE0 has 1/ε∞ = 0.26 of exact exchange, by the film's calculated ε∞, and HISS is a double range-separated hybrid. An even number of electrons was relaxed without spin, and then tested for a lower magnetic state in r²SCAN, but in the hybrids only at saddles with a narrow gap. \"HSE06, relaxed\" is no single point, but has each structure converged again in HSE06. At each charge DFT relaxed starting structures about the site, and for a full shell that stayed there a learned potential proposed more. The lowest form at the site was taken, which needn't be the lowest in the cell. Where hops were searched, it then settled, step by step, into any lower minimum that it reaches with its electrons kept, either over less than 0.2 eV or, if that minimum is no hop away, by a way no higher than its lowest hop. Values are for the settled form unless they say otherwise. Only forms with the H on metal were searched, and a hydroxyl beside trapped electrons may lie lower. Further electrons count as the defect's if a metal within 4.2 Å of the H has a good share of them, so their trap may be a new bond beside it. Some starts at −1 moved metals or an O by 1 to 3 Å to make room for one, and how fast such a form arises is unknown. The learned potential followed up only the first round of those starts, and only where that gave a new or lower form. A formation energy has the Fermi level at the conduction edge, counts O from ½O₂ and H from ½H₂ at rest, and has Kumagai and Oba's correction for a charge's images. A level (q/q′) is the Fermi level at which those charges tie. Levels are counted from the same method's conduction edge in the perfect cell, with its atoms at rest, so a negative one is in the gap and a positive one in the band. That edge is at Γ, from a 2×2×2 mesh. Electrons that spread over more than a quarter of the atoms are the band's, and give no value. Atoms' shares and charges, lengths and harmonic wavenumbers are r²SCAN's. A free energy adds the ideal gas and three modes for each atom that comes or goes, and no other change in the film's vibrations or edges. To see whether the glass itself had relaxed, each full shell's form was undone, with any missing O put back in the best of up to 25 holes. A form one hop away wasn't, and may include such a gain. It's the end of one of the lowest few hops, and others may end lower. In, Ga and Zn count as bonded to O within 2.65, 2.35 and 2.5 Å, and to H within 2.45, 2.2 and 2.25. A bond to O is broken or made if it passes that by 0.15 Å on both sides. Coordinates are in Å from the O, the vacant site, the H or the middle of two H.", "film's_making": "The film is modelled by 8 cubic, periodic and stoichiometric cells of 168 atoms, with no surface and no hydrogen of their own. A learned potential cooled each from a melt, at 10 K/ps from 1,900 to 700 K, at no pressure. r²SCAN relaxed the cells to zero pressure, though a cube keeps a shear stress of about 1 GPa, and aged them: it put a vacancy (neutral, and +2) or a proton at each O, or a hydride beside each metal atom, relaxed, undid that and relaxed again, and kept any form that was over 0.04 eV lower with no O–O or metal–metal bond. A wider search can still find lower ones. A sputtered or ALD film isn't made so, and its structure may differ.", "known_errors": "At 34 sites r²SCAN's search was repeated with twice the effort and another seed. Of their 60 forms, 49 kept their energy within 0.05 eV. Seven came out lower, by up to 0.4 eV (about 30% of r²SCAN's gap), and four higher, by up to 0.75. Forms in five compositions were relaxed again in cells eight times as large, in r²SCAN at the lower cutoff and with no new search. Some bare vacancies then gave their electrons to the band, and fell by 0.4 to 1.5 eV (30% of r²SCAN's gap or more), so the small cell can hold forms that a film wouldn't. They were all three neutral ones whose filled level lay within 0.3 eV of the conduction edge, three of 13 from there to 0.7, and seven of nine at +1 within 0.6, but none of 13 deeper forms. With electrons kept at the defect, 39 levels moved by 0.05 eV (root mean square; 4% of that gap), and 81 formation energies by 0.06, but 20 others, in which more than five atoms move over 0.5 Å, by 0.18 (15%). At the same structures, 16 r²SCAN levels differed in VASP by 0.04 eV, and 40 formation energies by 0.07 (root mean squares; 3 and 5% of the gap). From each method's conduction edge, 29 levels lay on average 0.57 eV higher in r²SCAN than in the RPA with G₀W₀'s edge, and 0.40 higher in HSE06 (19 and 14% of G₀W₀'s gap). DD-PBE0's and HISS's differed from the RPA's by 2 and 5% of it (root mean squares), though their gaps are 17% wider. Those tests were made before starts that rearrange the film were added at −1. With about twice the starts, that form's energy then stayed within 0.05 eV at 11 of 16 sites, fell at two, by up to 0.7 eV (about half of r²SCAN's gap), and rose at three, by up to 0.5. In cells eight times as large, 20 forms with two electrons trapped beside one H were relaxed again too. Five of the nine whose filled level lay over r²SCAN's conduction edge or within 0.3 eV of it gave them to the band, but none of 11 deeper ones. With their electrons kept, their levels moved by 0.05 eV (root mean square; 3% of r²SCAN's gap). ", "lab_check": "We found no measured thermodynamic level or formation energy of this defect in an amorphous film, so those and their trends with composition are unchecked. In crystalline ZnO, r²SCAN makes H on an O site a shallow donor, as is observed. Five of hydrogen's harmonic wavenumbers in crystalline ZnO and In₂O₃ were 5.3% from measured ones in r²SCAN (root mean square, with the stretches' anharmonicity taken out), which just misses our bar of 5%. This defect's two were 8% low and 5% high. HSE06's gap of amorphous InGaZnO₄ is 21% under measured ones, and DD-PBE0's and HISS's are 8 to 9% over.", "cell": {"atoms": "In42 Ga14 Zn14 O98", "side_Å": 12.97, "film's_density_g/cm³": 6.27}, "site": "cell 8, site 108 (In2Zn2), an O that was chosen at random, apart from its cell's others", "that_O_in_the_perfect_film": {"its_metals_(and_how_many_O_each_has)": "Zn at 1.91 Å (4 O), Zn at 2.09 Å (4 O), In at 2.09 Å (5 O), In at 2.20 Å (5 O)", "Bader_charge_e": -1.27, "electron's_potential_energy_over_the_mean_at_O_eV": -0.2, "atoms_within_3.5_Å_xyz": "O 0.00 0.00 0.00; Zn 0.83 1.71 0.17; Zn -1.53 0.52 -1.31; In 1.67 -1.06 -0.67; In -1.24 -1.43 1.13; O 0.62 -2.44 0.92; O -2.64 -0.46 -0.08; O -0.46 -0.20 -2.84; O -0.04 2.21 2.01; O 0.51 2.56 -1.53; O 2.67 0.49 -1.66; Zn 0.15 0.84 3.35; O 1.82 -0.12 2.97"}, "cell's_gap_eV": {"r²SCAN": 0.95, "HSE06": 2.0, "DD-PBE0": 2.79, "HISS": 2.9, "HSE06, relaxed": 2.06}, "calculated_static_permittivity_in_the_correction": 13.9, "charges": [{"charge": "+1", "starting_structures": "28", "hydrogen_is": "H on metal", "hydrogen": [{"nearest_O_Å": 2.445, "its_metals": "Zn at 1.68 Å (4 O), In at 1.79 Å (4 O)", "Bader_charge_e": -0.38}], "from_the_chosen_site_Å": 0.56, "film's_change": {"furthest_move": "O by 1.73 Å", "move_over_0.5_Å": "4 O and 2 Zn", "bonds_broken": "1 In–O and 2 Ga–O", "bonds_made": "5 In–O and 3 Zn–O"}, "atoms_within_3.5_Å_xyz": "H 0.00 0.00 0.00; Zn 0.32 1.31 1.01; In 1.48 -0.93 -0.37; Zn -1.90 1.00 -0.95; O -0.21 2.29 -0.83; O -0.88 -0.03 -2.32; O 0.07 -0.24 2.52; O 0.18 -2.38 1.07; O -2.61 -0.04 0.49; In -1.56 -1.36 1.67; O 2.20 0.64 -1.62; O 2.04 2.09 1.48; In 0.28 1.65 -2.83; O -0.57 2.40 2.43; O 3.26 -0.89 0.82", "H's_wavenumbers_cm⁻¹": [1559, 1123, 822], "formation_energy_eV": {"r²SCAN": 1.93, "HSE06": 1.82, "DD-PBE0": 2.16, "HISS": 2.22, "HSE06, relaxed": 1.85}, "of_which_the_images'_correction_in_r²SCAN_eV": 0.04, "a_lower_form_one_hop_away": {"hop": "from H on metal to a hydroxyl", "barrier_in_r²SCAN_eV": 0.6, "formation_energy_eV": {"r²SCAN": 1.55, "HSE06": 1.39, "DD-PBE0": 1.75, "HISS": 1.92, "HSE06, relaxed": 1.43}}, "to_add_for_a_free_energy_eV": {"note": "Those two gases can't be in equilibrium together. In H₂, water sets a far lower potential for O, which wasn't calculated."}}, {"charge": "0", "starting_structures": "5, of which 5 gave electrons to the conduction band", "no_form": "r²SCAN found none here, and the hybrids weren't tried."}, {"charge": "−1", "starting_structures": "74, of which 55 gave electrons to the conduction band, 1 went to another place or bonding and 2 trapped their charge elsewhere in the film", "hydrogen_is": "H on metal", "hydrogen": [{"nearest_O_Å": 2.364, "its_metals": "Zn at 1.63 Å (3 O), In at 1.77 Å (4 O)", "Bader_charge_e": -0.45}], "trapped_electrons": {"of_the_highest_filled_level": "In with 4 O has 21% (and gains 0.70 e), Zn with 3 O has 15% (and gains 0.35 e)", "closest_of_those_metals": "In–Zn at 2.55 Å, against 3.01 in the perfect film"}, "from_the_chosen_site_Å": 1.92, "film's_change": {"furthest_move": "O by 0.56 Å", "move_over_0.5_Å": "1 O", "bonds_made": "1 In–O and 1 Zn–O"}, "atoms_within_3.5_Å_xyz": "H 0.00 0.00 0.00; Zn 0.37 0.80 1.37; In -0.97 -1.36 -0.59; O 0.32 2.34 0.06; O 2.27 0.06 1.12; Zn 1.19 1.54 -1.63; O 0.90 -2.31 -0.93; O -1.24 -1.89 1.42; O -2.31 1.28 0.74; O -2.06 -0.11 -1.91; O -0.61 0.61 3.03; In 2.33 -2.16 0.65; In 1.91 -0.74 -2.53", "H's_wavenumbers_cm⁻¹": [2003, 855, 586], "trapped_electrons'_Kohn–Sham_level_eV": {"r²SCAN": 0.25, "HSE06": -0.26, "DD-PBE0": -0.98, "HISS": -0.73, "HSE06, relaxed": -0.37}, "formation_energy_eV": {"r²SCAN": 4.51, "HSE06": 4.15, "DD-PBE0": 3.84, "HISS": 4.13, "HSE06, relaxed": 4.11}, "of_which_the_images'_correction_in_r²SCAN_eV": 0.11, "to_add_for_a_free_energy_eV": {"note": "Those two gases can't be in equilibrium together. In H₂, water sets a far lower potential for O, which wasn't calculated."}}], "level_(+1/−1)_from_the_conduction_edge_eV": {"r²SCAN": 1.29, "HSE06": 1.16, "DD-PBE0": 0.84, "HISS": 0.96, "HSE06, relaxed": 1.13}, "that_level_with_the_lower_forms_one_hop_away_eV": {"r²SCAN": 1.48, "HSE06": 1.38, "DD-PBE0": 1.05, "HISS": 1.1, "HSE06, relaxed": 1.34}, "stable_charge_at_the_conduction_edge,_before_any_hop": {"r²SCAN": "+1", "HSE06": "+1", "DD-PBE0": "+1", "HISS": "+1", "HSE06, relaxed": "+1"}, "those_methods_agree_on_it": true, "formation_energy_of_this_site's_vacancy_with_no_H,_before_any_settling_elsewhere,_by_charge_eV": {"+2": {"r²SCAN": 2.49, "HSE06": 2.57, "DD-PBE0": 3.27, "HISS": 3.53, "HSE06, relaxed": 2.62}, "0": {"r²SCAN": 2.96, "HSE06": 2.76, "DD-PBE0": 2.8, "HISS": 3.18, "HSE06, relaxed": 2.75}}, "energy_of_filling_it_from_H₂,_for_each_H,_with_electrons_at_the_conduction_edge_eV": {"from charge 0 to +1": {"r²SCAN": -1.03, "HSE06": -0.94, "DD-PBE0": -0.64, "HISS": -0.96, "HSE06, relaxed": -0.9}, "from charge +2 to +1": {"r²SCAN": -0.57, "HSE06": -0.75, "DD-PBE0": -1.11, "HISS": -1.32, "HSE06, relaxed": -0.76}}, "notes": ["At charge −1, in r²SCAN and HSE06, the highest filled level lies over the conduction edge or within 0.3 eV of it, so in a larger cell the band may take its electrons."], "note_on_the_runs": "A run of rough relaxations has up to four, with the time of all and the steps of the longest.", "run_times": ["rough r²SCAN relaxations of a search, in our DFT code, 21 runs (168 atoms): 62 to 719 s each on 8 vCPUs (AMD EPYC).", "relaxations with a learned potential, and not DFT, 2 runs (168 atoms): 5 to 7 s each on one shared H100.", "rough r²SCAN relaxations of a search, in our DFT code, 23 runs (168 atoms): 196 to 1,251 s each on 4 vCPUs (AMD EPYC, Intel Xeon).", "r²SCAN relaxation and single point, in our DFT code, 3 runs (168 atoms): 235 to 304 s each on 8 vCPUs (AMD EPYC).", "single points in HSE06, DD-PBE0, HISS, with the search for lower states, in our DFT code, 2 runs (168 atoms): 37 to 39 s each on one H200.", "HSE06 relaxation and single point, in our DFT code, 2 runs (168 atoms): 20 to 23 s each on one H200.", "r²SCAN force constants by finite differences, in our DFT code, 3 runs (168 atoms): 212 to 269 s each on 8 vCPUs (AMD EPYC).", "single points in HSE06, DD-PBE0, HISS, with the search for lower states, in our DFT code (168 atoms): 42 s on one H100.", "HSE06 relaxation and single point, in our DFT code (168 atoms): 24 s on one H100.", "the molecule O₂ in each method, in our DFT code (2 atoms): 46 s on one H200.", "the molecule H₂ in each method, in our DFT code (2 atoms): 46 s on one H200.", "single points in r²SCAN, HSE06, DD-PBE0, HISS, with the search for lower states, in our DFT code (168 atoms): 119 s on one H200.", "single points in HSE06, with the search for lower states, in our DFT code (168 atoms): 42 s on one H200."]}